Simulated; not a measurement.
{"formula": "LaYAg2Sb4", "space_group": "P4mm", "property": "Mössbauer parameters", "of": {"nucleus": "121Sb"}, "method": {"name": "r²SCAN+rVV10", "program": "dft", "known_error": "In our tests its isomer shifts missed 16 measured ones by 0.5 mm/s on average, and its quadrupole couplings missed 83 measured ones of various elements, three of them Sb's, by 10% in the median."}, "notes": ["The parameters are for atoms at rest. Velocities are for the γ ray of 37.13 keV. The coupling is eQVzz, for the ground level's tabulated quadrupole moment Q of −543 mb (Stone, IAEA, INDC(NDS)-0833, 2021). A site's number counts its element's sites in the structure's order.", "The isomer shift is against InSb, from the density at the nucleus by a straight line that is fitted to the measured shifts of 16 sites. In our tests that line put InSb itself at +0.47 mm/s, and not at zero. How well it ranks similar crystals hasn't been tested.", "Spin–orbit coupling is left out, which can move the gradients at and beside Sb. In our tests it moved some heavy elements' by next to nothing, and Bi's in Bi₂Se₃ by over half."], "values": {"sites": {"Sb1": {"isomer_shift_mm_per_s": 0.97, "quadrupole_coupling_mm_per_s": -4.49, "Vzz_1e21_V_per_m2": 10.2, "asymmetry": 0, "Vzz_axis": "along c"}, "Sb2": {"isomer_shift_mm_per_s": 1.01, "quadrupole_coupling_mm_per_s": -5.36, "Vzz_1e21_V_per_m2": 12.2, "asymmetry": 0, "Vzz_axis": "along c"}, "Sb3": {"isomer_shift_mm_per_s": -1.09, "quadrupole_coupling_mm_per_s": 17.66, "Vzz_1e21_V_per_m2": -40.3, "asymmetry": 0.01, "Vzz_axis": "along c"}}, "mean_isomer_shift_mm_per_s": -0.05}, "structure": {"cell": {"a": 4.333, "c": 10.78}, "sites": [["La", "1a", 0, 0, 0], ["Y", "1b", 0.5, 0.5, 0.471], ["Ag", "2c", 0.5, 0, 0.7279], ["Sb", "1a", 0, 0, 0.5546], ["Sb", "1b", 0.5, 0.5, 0.9016], ["Sb", "2c", 0.5, 0, 0.2425]], "relaxed_in": "r²SCAN+rVV10", "starting_structure": "a calculated one from the Open Quantum Materials Database"}, "ground_state": {"method": "r²SCAN+rVV10", "program": "dft", "energy_above_hull_meV_per_atom": 5, "magnetic_order": "none"}, "notes_on_the_results": {"notes": ["By Löwdin's projections, Sb1's valence shell holds 1.61 s and 3.98 p electrons, of which the p orbital along the axis of Vzz holds 1.29 electrons, and the two across it 1.34 each on average; Sb2's valence shell holds 1.57 s and 3.91 p electrons, of which the p orbital along the axis of Vzz holds 1.29 electrons, and the two across it 1.31 each on average; Sb3's valence shell holds 1.66 s and 3.40 p electrons, of which the p orbital along the axis of Vzz holds 1.40 electrons, and the two across it 1.00 each on average. These counts move charge from anions to cations, so they compare only between sites with like neighbours, and to about 0.03 electron. In our tests such counts followed large changes of a gradient, but not always those of about 10%. In a few test crystals an s electron was worth about −19 mm/s of shift, and a p electron +1."]}, "run_times": {"this_property": ["r²SCAN+rVV10 single point with electric field gradients, 2 runs (8 atoms): 13 s (968 k-points) and 24 s (1,960 k-points) on 16 vCPUs (AMD EPYC).", "r²SCAN+rVV10 single point (8 atoms, 432 k-points): 36 s on 4 vCPUs (AMD EPYC).", "Together these used 12 vCPU-minutes."]}}